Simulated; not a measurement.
{"series": "N adatoms on faces of Au", "what_changes": "the face", "about": "These values are gathered from the members' own records, and the series may have further members that aren't given here. A pair of members is compared in the methods that have both. The methods disagree on it if two put it in opposite orders, each by more than any stated margin, and it's otherwise too close to tell if one is within that margin. Signs are counted likewise. A percentage is null where the mean size is within the margin. Agreement between methods doesn't show that they're right.", "quantities": [{"quantity": "barrier for hopping, in the easiest direction, in eV", "methods_and_checks": ["Plane-wave PAW in the DFT code. Sites and paths were searched on a learned potential that was corrected to each member's first method, and were converged in every semilocal one, while any hybrid's values are single points. A barrier for hopping is the highest saddle on the lowest route that was found from the adatom's lowest site to a copy of it, less that site's energy. On flat faces, mostly of metals, r²SCAN+rVV10's barriers have a median error of 26% against 87 measurements, which misses our mark of 20%."], "members": [{"member": "Au(100)", "r²SCAN+rVV10": 0.209, "PBEsol": 0.307, "RPBE": 0.272}, {"member": "Au(111)", "r²SCAN+rVV10": 0.665, "PBEsol": 0.687, "RPBE": 0.599}], "agreement": {"margin": 0.02, "all methods": {"on_each_member's_sign": {"agree": 2, "disagree": 0}, "on_each_pair's_order": {"agree": 1, "disagree": 0}}, "PBEsol against r²SCAN+rVV10": {"on_each_member's_sign": {"agree": 2, "disagree": 0}, "on_each_pair's_order": {"agree": 1, "disagree": 0}, "mean_difference": 0.06, "mean_absolute_difference_as_percent_of_the_mean_size": 13.7, "mean_absolute_difference_in_changes_between_members_as_percent_of_their_mean_size": 16.7}, "RPBE against r²SCAN+rVV10": {"on_each_member's_sign": {"agree": 2, "disagree": 0}, "on_each_pair's_order": {"agree": 1, "disagree": 0}, "mean_difference": -0.0015, "mean_absolute_difference_as_percent_of_the_mean_size": 14.8, "mean_absolute_difference_in_changes_between_members_as_percent_of_their_mean_size": 28.3}}}, {"quantity": "adsorption energy, in eV", "methods_and_checks": ["Plane-wave PAW in the DFT code. Sites and paths were searched on a learned potential that was corrected to each member's first method, and were converged in every semilocal one, while any hybrid's values are single points. An adsorption energy is from the clean slab and the free atom, and is negative where the atom binds. Against 26 measured adsorption energies of metal atoms, nearly all on metals, r²SCAN+rVV10's median error is 26% (0.53 eV; always guessing the measured median gives 15%), and it binds too strongly in 21. That misses our mark of 10%."], "members": [{"member": "Au(100)", "r²SCAN+rVV10": -2.017, "PBEsol": -2.887, "RPBE": -2.031}, {"member": "Au(111)", "r²SCAN+rVV10": -2.241, "PBEsol": -3.129, "RPBE": -2.238}], "agreement": {"margin": 0.02, "all methods": {"on_each_member's_sign": {"agree": 2, "disagree": 0}, "on_each_pair's_order": {"agree": 1, "disagree": 0}}, "PBEsol against r²SCAN+rVV10": {"on_each_member's_sign": {"agree": 2, "disagree": 0}, "on_each_pair's_order": {"agree": 1, "disagree": 0}, "mean_difference": -0.879, "mean_absolute_difference_as_percent_of_the_mean_size": 41.3, "mean_absolute_difference_in_changes_between_members_as_percent_of_their_mean_size": 8.0}, "RPBE against r²SCAN+rVV10": {"on_each_member's_sign": {"agree": 2, "disagree": 0}, "on_each_pair's_order": {"agree": 1, "disagree": 0}, "mean_difference": -0.0055, "mean_absolute_difference_as_percent_of_the_mean_size": 0.4, "mean_absolute_difference_in_changes_between_members_as_percent_of_their_mean_size": 7.6}}}]}